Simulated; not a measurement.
{"film": "amorphous In–Ga oxide (In:Ga = 3:1)", "defect": "one added H", "method": "Plane-wave PAW DFT in VASP 6.6.1, with the potentials In_d, Ga_d_GW, Zn, O and H, at 450 eV, in a periodic amorphous cell of about 72 metal atoms, made self-consistent at the one k-point (¼, ¼, ¼). Each run begins with a rough one in PBEsol, which in a charged cell gives a BRMIX warning, as it starts from neutral atoms. Every run is a single point at a structure that r²SCAN relaxed in our DFT code, in a cell that a learned potential had quenched. A defect's structure is a minimum from a search about one site. It needn't be the lowest there, nor its charge the stable one. The cell has one defect for about 100 O, and a uniform background cancels any charge. Its O are matched to the perfect film's by the least movement, which also names any vacant site, and a distance from the defect is from the nearest of that site and its H. r²SCAN and LAK are meta-GGAs, and HSE06 is a screened hybrid. A shift is a core electron's binding energy, as XPS sees it, less its element's mean in the perfect cell. An initial-state shift has no hole, and is that of the depth of r²SCAN's 1s level, for the metals too. A shift with the hole comes from the cost in total energy of taking an electron from one atom's O 1s, In 3d, Ga 2p or Zn 2p shell and out of the cell, while the valence electrons relax, without spin, and the atoms and the other core electrons are held. That cost less the 1s level's depth is set against its mean over eight O, or two atoms of that metal, drawn at random from the perfect cell, and the difference is added to the initial-state shift. A defect's cell is aligned with the perfect one on the levels of the half of the atoms that lie furthest from the defect. The atoms described are any hydroxyl's O, the nearest metal to any H on metal and, where electrons are trapped, the nearby metal or pair of metals whose spheres gain most s electrons in r²SCAN. Beside an H, those must also match the metals that hold the electrons in our DFT code. If that leaves no O or no metal, the most changed one is added, which is that within 4 Å whose 1s level the defect moves most, up or down. In, Ga and Zn count as bonded to O within 2.65, 2.35 and 2.5 Å, and to H within 2.45, 2.2 and 2.25, and H to O within 1.3.", "film's_making": "The film is modelled by 8 cubic, periodic and stoichiometric cells of 180 atoms, with no surface and no hydrogen of their own. A learned potential cooled each from a melt, at 10 K/ps from 1,900 to 700 K, at no pressure. r²SCAN relaxed the cells to zero pressure, though a cube keeps a shear stress of about 1 GPa, and aged them: it put a vacancy (neutral, and +2) or a proton at each O, or a hydride beside each metal atom, relaxed, undid that and relaxed again, and kept any form that was over 0.04 eV lower with no O–O or metal–metal bond. A wider search can still find lower ones. A sputtered or ALD film isn't made so, and its structure may differ.", "known_errors": "An initial-state shift can have the wrong sign beside a defect: in our first 450 or so defects, r²SCAN's hole added 0.4 to 1.0 eV at a hydroxyl, and took 0.3 to 1.0 eV from a metal with trapped electrons, 0.2 ± 0.1 from a hydride's metal and 0.1 ± 0.2 from an O beside a vacancy. Beside a charged defect that was alone, with no free carriers, the shifts would be roughly 0.2 eV higher for each positive charge and lower for each negative one, which can be 100% of them, and that isn't added. The few drawn atoms leave the zero of the shifts with a hole unsure by about 0.04 eV, or 8% of a shift of 0.5 eV. In five defects' cells, a cutoff of 600 eV or four k-points moved r²SCAN's shifts by at most 0.01 eV, or 2% of their mean size. Between gases, such shifts were within about 5% of those of PySCF with all electrons, though each metal had only two or three gases. No larger cell was tried, and no second code has repeated a film.", "lab_check": "Against hydroxyls' measured O 1s shifts in eight crystalline hydroxides and oxyhydroxides, r²SCAN's were 14% (0.16 eV) off on average, mostly too small, which passes our bar of 25%. LAK's and HSE06's were 12% off. In amorphous InGaZnO₄, ZnGa₂O₄ and ZnAl₂O₄, seven separations of O 1s from a metal's line, less the same in that metal's own oxide, were 92% (0.23 eV) off in r²SCAN, which misses that bar, though the sources themselves scatter by 0.1 to 0.3 eV. The shifts of metal–metal bonds in GaSe and InSe had the right sign and were 33% too small, but are too few for a test. No shift at a vacancy or a hydride was checked.", "series": "XPS shifts: added H atoms in amorphous In–Ga oxide (In:Ga = 3:1)", "cell": {"name": "cell 8, site 176", "atoms_with_no_defect": "In54 Ga18 O108", "side_Å": 13.25, "film's_density_g/cm³": 6.51}, "charge": "−1", "hydrogen_is": "H on metal", "atoms_within_4_Å_of_the_defect_or_described_below,_by_their_numbers_in_this_cell,_xyz_in_Å": "H 180: 0.00 0.00 0.00; In 40: 1.25 -0.63 -1.11; Ga 58: -1.37 -1.47 0.59; O 119: -1.72 -1.14 -1.21; O 73: 2.31 -0.72 0.73; O 164: 0.03 2.44 -0.99; O 99: -1.88 -0.23 1.84; O 155: 0.15 -2.48 0.98; In 31: -0.85 2.44 0.89; O 150: 0.27 0.40 -2.81; O 146: 0.27 1.63 2.40; In 21: -1.88 0.84 -2.07; O 114: -2.64 1.55 -0.12; In 14: 2.10 0.64 2.45; O 147: 3.01 0.74 -1.77; In 5: 1.49 2.19 -2.47; Ga 55: -1.10 -0.32 3.51; O 75: 2.03 -2.17 -2.21; In 4: 1.73 -2.34 2.35; O 86: 0.69 -0.83 3.69; O 102: -2.47 -3.06 0.53", "about_this_form": ["This form came from a search for H on metal, which usually isn't the lowest at this charge: in r²SCAN a hydroxyl beside a metal–metal bond is often lower."], "atoms": [{"line": "O 1s of atom 164", "is": "the most changed O within 4 Å", "neighbours_(and_how_many_O_each_metal_has)": "In at 2.08 Å (6 O), In at 2.09 Å (6 O), In at 2.19 Å (6 O)", "from_the_defect_Å": 2.63, "in_the_perfect_film": "In at 2.12 Å (6 O), In at 2.17 Å (6 O), In at 2.32 Å (6 O), In at 2.38 Å (6 O)", "moved_from_there_Å": 0.28, "initial-state_shift_in_r²SCAN_eV": -0.85, "of_which_the_change_from_the_perfect_film_eV": -0.46, "shift_with_the_hole_eV": {"r²SCAN": -0.92, "LAK": -0.94, "HSE06": -0.94}}, {"line": "In 3d of atom 40", "is": "the nearest metal to an H on metal", "neighbours": "O at 2.05, 2.13, 2.21 and 2.33 Å; H at 1.79 Å; nearest metal In at 3.14 Å", "from_the_defect_Å": 1.79, "in_the_perfect_film": "O at 2.04, 2.09, 2.15, 2.16 and 2.44 Å; nearest metal In at 3.15 Å", "moved_from_there_Å": 0.18, "initial-state_shift_in_r²SCAN_eV": -0.02, "of_which_the_change_from_the_perfect_film_eV": -0.14, "shift_with_the_hole_eV": {"r²SCAN": -0.21, "LAK": -0.22, "HSE06": -0.23}}], "other_atoms_within_4_Å": {"columns": "the atom (and its neighbours), its distance from the defect in Å, its initial-state shift in r²SCAN, and the change in that from the perfect film, in eV", "rows": ["Ga 58 (4 O and 1 H, was 4 O) 2.09 -0.03 0.10", "O 119 (In2Ga) 2.39 -0.29 -0.34", "O 73 (In4) 2.52 -0.29 -0.42", "O 99 (InGa2) 2.64 0.19 0.13", "O 155 (In2Ga) 2.67 0.16 -0.24", "In 31 (6 O) 2.74 -0.35 -0.17", "O 150 (In4) 2.85 0.26 -0.04", "O 146 (In3, was In3Ga) 2.92 -0.75 -0.30", "In 21 (6 O) 2.92 0.27 -0.09", "O 114 (In4) 3.06 -0.43 0.01", "In 14 (6 O) 3.29 -0.24 -0.09", "O 147 (In4) 3.57 0.31 0.04", "In 5 (6 O) 3.62 0.04 -0.02", "Ga 55 (4 O, was 5 O) 3.69 0.11 0.09", "O 75 (In3) 3.71 -0.46 0.09", "In 4 (6 O) 3.74 0.26 -0.02", "O 86 (In3Ga) 3.84 0.16 0.08", "O 102 (In3Ga, was In2Ga) 3.97 -0.28 -0.24"]}, "initial-state_shifts_in_r²SCAN_of_the_cell's_108_O": {"mean_change_from_the_perfect_film_of_the_12_within_4_Å_eV": -0.14, "greatest_eV": {"here": 0.68, "at_the_same_sites_in_the_perfect_film": 0.66}, "number_over_+0.8_eV": {"here": 0, "at_the_same_sites_in_the_perfect_film": 0}}, "rough_addition_to_the_shifts_beside_the_defect_if_it_were_alone,_with_no_background_or_free_carriers,_as_a_point_charge_in_the_film's_calculated_static_permittivity_eV": -0.17, "mean_seconds_for_one_hole_on_16_vCPUs,_with_the_last_two_starting_from_r²SCAN's_orbitals": {"the start in PBEsol": 320, "r²SCAN": 482, "LAK": 729, "HSE06": 2896}, "run_times": ["r²SCAN ground state, with core levels and field gradients, in VASP, 2 runs (180 to 181 atoms): 496 to 533 s each on 16 vCPUs (AMD EPYC).", "single points with a core hole in r²SCAN, then LAK, then HSE06, in VASP, 2 runs (181 atoms): 4,041 to 4,815 s each on 16 vCPUs (AMD EPYC).", "LAK ground state, with core levels and field gradients, in VASP (181 atoms): 683 s on 16 vCPUs (AMD EPYC).", "HSE06 ground state, with core levels and field gradients, in VASP (181 atoms): 3,373 s on 16 vCPUs (Intel Xeon)."]}